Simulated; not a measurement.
{"formula": "C7H7BrN2O", "space_group": "P2_1", "property": "refractive index and optical absorption", "method": {"name": "r²SCAN+rVV10 by independent particles, moved to HSE06's gap, without excitons, local fields, phonons or spin–orbit coupling", "program": "dft", "known_error": "In our tests on three crystals of molecules or rare-gas atoms the refractive index was 6 to 9% too high, partly because their relaxed cells are denser than the measured ones."}, "notes": ["Local fields, which are strong in a molecule or a molecular ion, would lower the index most along its bonds, and can halve the birefringence, though they hardly changed a carbonate's.", "The onsets rest on HSE06's gap, which is too narrow in such crystals, and leave out excitons, which lower a real edge and so take back much of that error, or reverse it. In our two tests, that gap lay 0.3 and 0.4 eV above the measured edge of absorption.", "Coordinates of k are in the reciprocal axes of the conventional cell.", "The remaining notes are on the crystal's structure and ground state.", "In a crystal of molecules, the gap in r²SCAN+rVV10 was typically 35 to 45% narrower than by G₀W₀ in our tests."], "values": {"refractive_index_at_long_wavelengths": 1.79, "electronic_permittivity": 3.21, "refractive_index_at_589_nm": 1.84, "refractive_index_at_589_nm_by_polarisation": {"along a": 1.77, "along b": 1.81, "perpendicular to the ab plane": 1.93}, "birefringence_at_long_wavelengths": 0.134, "birefringence_at_589_nm": 0.157, "abbe_number": 23, "onset_of_direct_absorption_at_1_per_μm_eV": 4.79, "onset_above_band_gap_eV": 0.2, "onset_of_direct_absorption_at_10_per_μm_eV": 4.8, "direct_absorption_at_589_nm_per_μm": 0, "efficiency_of_an_ideal_solar_cell_0.5_μm_thick_by_direct_absorption_percent": 0.0}, "structure": {"cell": {"a": 4.577, "b": 5.312, "c": 15.518, "beta": 96.89}, "sites": [["C", "2a", -0.001, 0, 0.2569], ["C", "2a", 0.0784, 0.8376, 0.1936], ["C", "2a", 0.1482, 0.9889, 0.3401], ["C", "2a", 0.2214, 0.3655, 0.0922], ["C", "2a", 0.3041, 0.6633, 0.2141], ["C", "2a", 0.3737, 0.8177, 0.3617], ["C", "2a", 0.4499, 0.6543, 0.2983], ["H", "2a", -0.0326, 0.8499, 0.128], ["H", "2a", 0.1776, 0.6339, 0.7589], ["H", "2a", 0.2355, 0.0995, 0.9985], ["H", "2a", 0.3793, 0.9734, 0.8472], ["H", "2a", 0.3752, 0.0187, 0.6854], ["H", "2a", 0.4196, 0.7073, 0.954], ["H", "2a", 0.4877, 0.8094, 0.4269], ["O", "2a", 0.0533, 0.8766, 0.9129], ["N", "2a", 0.358, 0.2194, 0.0389], ["N", "2a", 0.4003, 0.5019, 0.1513], ["Br", "2a", 0.0425, 0.2144, 0.4264]], "relaxed_in": "r²SCAN+rVV10", "starting_structure": "a measured one from the Crystallography Open Database"}, "ground_state": {"method": "r²SCAN+rVV10", "program": "dft", "energy_above_hull_meV_per_atom": 225, "magnetic_order": "none"}, "notes_on_the_results": {"notes": ["Every transition is moved up by 0.79 eV, which makes the least direct gap 4.79 eV, as in HSE06. The band gap in HSE06 is 4.59 eV, and without phonons nothing is absorbed between the two.", "The transition across r²SCAN+rVV10's least direct gap, at a point near k = (0.02, 0.43, −0.16), is allowed: its Kane energy 2|p|²/m is 1.44 eV, as a mean over polarisations. That is summed over the 2 transitions within about 0.03 eV of the lowest. Another strong transition lies only 0.06 eV higher, and isn't counted.", "Up to 12 eV, the mean ε₂, smoothed by 0.1 eV, has 5 peaks, of which the lowest in energy and the most prominent are 5.5 at 5.2 eV, 3.2 at 5.9 eV, 2.1 at 7.8 eV and 3.0 at 9.5 eV."]}, "run_times": {"this_property": ["HSE06 single point with band energies (36 atoms, 18 k-points, bands at 10 k-points): 39 s on 16 vCPUs (Intel Xeon).", "r²SCAN+rVV10 single point with independent-particle optics (36 atoms, 48 k-points, 12-point k-mesh for the optics, 148 bands, k·p interpolation between the k-points): 42 s on 16 vCPUs (Intel Xeon).", "r²SCAN+rVV10 single point with independent-particle optics (36 atoms, 48 k-points, 1 k-point for the optics, 56 empty bands): 35 s on 16 vCPUs (Intel Xeon).", "Together these used 31 vCPU-minutes."]}}